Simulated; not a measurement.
{"formula": "TlDySe2", "space_group": "R-3m", "property": "point defect", "of": {"defect": "Se on Tl's site"}, "method": {"name": "r²SCAN+rVV10 supercell at one k-point, searched from several starting structures in PBEsol, corrected for its size, and set against HSE06's band edges", "program": "VASP 6.6.1, with our DFT code for the band edges and the permittivity, and pydefect 0.10.1 for the correction"}, "notes": ["Charges from +3 to −3 were calculated, in a supercell of 48 atoms whose images lie 11.5 Å apart. There, at one mean-value k-point, away from Γ, VASP relaxed 29 defect structures with PBEsol, and then, with r²SCAN+rVV10, the best at each charge that the defect held. A relaxation stops, often at its first step in the second functional, once it is predicted to gain under 4 meV more in the first or 8 meV in the second, and that gain is counted. One that runs out of steps may have up to 50 meV left. The size correction (after Kumagai and Oba) uses a static permittivity of 19 to 25 by axis.", "Only the nearest neighbours are listed, so longer bonds may be left out.", "The remaining notes are on the crystal's structure and ground state.", "Dy is calculated as trivalent, with its 4f electrons held in the core, so their moment and levels are left out. Its PAW file is pslibrary's, regenerated with an added f projector that was set by agreement with VASP.", "The gap in r²SCAN+rVV10 is typically 20 to 30% too narrow, by our tests.", "The ground state's values with spin–orbit coupling are our DFT code's without it, plus the changes that VASP finds in r²SCAN, since our DFT code can't add it with our PAW files that hold 4f electrons in the core."], "caution": "Some of these results are doubtful; see the notes after them.", "values": {"host_band_gap_eV": 1.7, "stable_charges": [0, -1, -3], "further_charges_may_be_stable": true, "transition_levels": [{"charges": "0/-1", "above_valence_band_eV": 0.01, "below_conduction_band_eV": 1.69, "kind": "shallow acceptor"}, {"charges": "-1/-3", "above_valence_band_eV": 1.0, "below_conduction_band_eV": 0.7}], "formation_energy_with_fermi_level_at_valence_band_top_eV": {"+1": 2.02, "0": 1.23, "-1": 1.24, "-2": 2.32, "-3": 3.23}, "formation_energy_with_fermi_level_in_mid_gap_eV": 0.39, "growth_for_these_energies": {"favours_the_defect": "most", "chemical_potentials_from_elements_at_0_K_eV": {"Se": 0.0, "Tl": -0.83}, "in_equilibrium_with": ["elemental Se", "solid Dy₈Se₁₅ (structure by analogy)"]}, "opposite_growth": {"chemical_potentials_from_elements_at_0_K_eV": {"Se": -1.87, "Tl": 0.0}, "in_equilibrium_with": ["elemental Tl", "solid Dy₂Se₃ from the Materials Project"], "adds_to_formation_energy_eV": 2.7}, "capture_of_a_carrier": {"charge_before": -3, "captures": "hole", "zero_phonon_line_eV": 0.91, "relaxation_energy_eV": 0.54, "mean_phonon_energy_meV": 15, "huang_rhys_factor": 35.1, "classical_barrier_to_nonradiative_capture_eV": 0.06, "emission_peak_if_radiative_eV": null, "emission_width_at_300_K_eV": null}}, "structure": {"cell": {"a": 4.127, "c": 23.085}, "sites": [["Tl", "3a", 0, 0, 0], ["Dy", "3b", 0, 0, 0.5], ["Se", "6c", 0, 0, 0.2353]], "relaxed_in": "r²SCAN+rVV10", "starting_structure": "a calculated one from the Materials Project"}, "ground_state": {"method": "r²SCAN+rVV10", "program": "our DFT code", "energy_above_hull_meV_per_atom": 0, "magnetic_order_without_4f_moments": "none"}, "notes_on_the_results": {"notes": ["Aligned by the mean electrostatic potential, HSE06's valence-band top lies 0.10 eV below r²SCAN+rVV10's, and its conduction-band bottom 0.16 eV above r²SCAN+rVV10's, whose gap is 1.44 eV with the supercell's settings. These values leave out spin–orbit coupling, which narrows the ground state's gap by 0.09 eV. The 4f electrons of Dy are held in the core, so any band edge, level or trapping that they would bring is left out. Unless it is said below, a deep level stays put while those edges move, so its depth changes by that edge's shift.", "The level (0/−1) is shallow: no deeper state of its hole was found by a search that began in PBEsol, and a hydrogen-like model with a calculated band mass of 0.27 free-electron masses binds it by under 0.01 eV. The level (−1/−3) takes more than one electron at once, but there the charge −2 lies 0.09 eV higher, so near that a negative U isn't shown. No positive state was found to be stable in the gap (though the crossing (+1/−1) lies only 0.39 eV inside the valence band).", "At a charge of −1, it has 2 Se at 2.50 to 2.89 Å and 1 Tl at 2.89 Å, where Tl had 6 Se at 3.29 Å (of which 4 Se are now 3.74 to 4.66 Å away), and lies 1.7 Å off the site. At a charge of −3, it has 2 Tl at 2.86 Å, 1 Dy at 2.86 Å and 3 Se at 3.12 to 3.29 Å, where Tl had 6 Se at 3.29 Å (of which 3 Se are now 4.08 to 4.34 Å away), and lies 1.5 Å off the site.", "At a charge of +1 it or the atoms near it can rearrange, but the best such structure that was found misses being stable by 0.79 eV where it comes nearest: it has 3 Se at 2.43 to 3.33 Å, where Tl had 6 Se at 3.29 Å (of which 3 Se are now 3.87 to 4.42 Å away), and lies 1.5 Å off the site.", "At a charge of −3 the defect can capture a hole from the valence-band top, which frees 0.91 eV. The atoms then move, by 5.9 amu^½ Å in mass-weighted distance, and give 0.54 eV to phonons, so the emission peaks at 0.37 eV. Of that relaxation, 0.16 eV is the correction for the cell's size, mostly for the ions' polarisation beyond it. The motion and its forces are only those within the cell. By the forces that set off that motion, the phonons' mean energy is 15 meV, and so the Huang–Rhys factor is 35. That makes the band 0.21 eV wide at half its height in the cold, and 0.40 eV at 300 K. The two states' parabolas cross 0.06 eV up, which is the classical barrier to capture without light. Any error in HSE06's gap passes into these energies. This capture is at the level (−2/−3), 0.91 eV above the valence-band top and 0.79 eV below the conduction-band bottom. That isn't among the levels above, since the state at a charge of −2 misses being stable by 0.09 eV where it comes nearest. In that state, with one unpaired electron and 51% of the atoms' spin on one Se, it has 1 Dy at 2.80 Å, 2 Se at 2.83 to 2.94 Å and 2 Tl at 3.05 Å, where Tl had 6 Se at 3.29 Å (of which 4 Se are now 3.50 to 4.47 Å away), and lies 1.5 Å off the site. Stiff modes rule the phonons' mean energy, so the Huang–Rhys factor is a lower bound. By these energies so much of what the capture frees goes to phonons that it would hardly give light, so its peak and width are only for information. In our tests in GaN, this method's emission peaks were 0.15 to 0.9 eV too low.", "With the Fermi level at the valence-band top, the formation energy is 4.44 eV at a charge of +3 and 3.44 eV at +2. By these runs those charges are never stable, and in a larger cell the defect may not keep them.", "With the Fermi level less than 0.62 eV below the conduction-band bottom its energy is below zero, so it would form until it had pushed the Fermi level back."], "on_the_method": {"known_error": "This sort of defect wasn't checked systematically, but donors' levels deeper than 0.1 eV were 0.4 eV from measured ones on average, and anion vacancies' 0.6 eV; formation energies were 0.5 eV off for Schottky and Frenkel pairs, nearly all in halides, and a like calculation of neutral oxygen vacancies was 0.8 eV off."}}, "run_times": {"this_property": ["Our DFT code, r²SCAN single point, 2 runs (4 atoms): 5 s (100 k-points) and 6 s (392 k-points) on 4 vCPUs (AMD EPYC).", "Our DFT code, r²SCAN single point with band energies, 4 runs (4 atoms): from 5 s (100 k-points, bands at 26 k-points) to 7 s (196 k-points, bands at 4 k-points) on 4 vCPUs, summing to 23 s.", "Our DFT code, HSE06 single point with band energies (4 atoms, 196 k-points, bands at 3 k-points): 51 s on 16 vCPUs (Intel Xeon).", "Our DFT code, r²SCAN DFPT Γ-point phonons, permittivity and Born charges with their ground state (4 atoms, 196 k-points, 256-point k-mesh for the field's response in a reduced basis, 2,376-point k-mesh for the sum of the electric susceptibility): 2.6 min on 16 vCPUs (Intel Xeon).", "pydefect, finite-size charge corrections, 36 runs: 2 to 4 s each on 4 vCPUs, summing to 83 s.", "Its runs, timed or not, include those on the perfect crystal, and any on an element, but not those behind its hull of competing phases."]}}